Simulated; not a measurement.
{"formula": "Pd5Ag4Au", "space_group": "P4/mmm", "property": "relaxed structure and formation energy", "method": {"name": "r²SCAN", "program": "dft", "known_error": "On alloys and other crystals with few anions or none in our tests, it missed measured formation enthalpies by 0.05 eV per atom and volumes by 1.5% on average. Its competing phases and elements may have used any of our builds. Put on one zero, their energies agreed within 0.13 meV per atom in nine of ten, but about one magnetic run in fifty ended in another state."}, "notes": ["A learned potential took the relaxation's first steps, and DFT finished it. No distortion of lower symmetry was looked for, except any that an order of spins or orbitals brings, so the crystal may be unstable against one.", "The values with spin–orbit coupling rest on a further run, with no atom moved. All the others leave it out.", "The hull is built from a list of measured and predicted phases of these elements, in the same method. Most of those were relaxed by a learned potential and then loosely by DFT, which in a few left the potential's cell as it was.", "In our tests the cohesive energies of 22 transition metals missed by 0.4 eV per atom on average, and a compound carries its elements' errors in proportion.", "The states at the Fermi level are averaged over about 0.1 eV.", "A label such as Pd1 counts that element's sites, in the structure's order.", "The formation energy is relative to fcc Pd (ferromagnetic in r²SCAN, unlike the real metal; the moments lower that metal by about 10 meV per Pd atom), fcc Ag and fcc Au.", "Our list of phases has no other structure of this formula, so none was compared."], "structure": {"cell": {"a": 2.824, "c": 20.099}, "sites": [["Pd", "1a", 0, 0, 0], ["Pd", "2g", 0, 0, 0.1997], ["Pd", "2g", 0, 0, 0.3994], ["Ag", "2h", 0.5, 0.5, 0.0999], ["Ag", "2h", 0.5, 0.5, 0.2996], ["Au", "1d", 0.5, 0.5, 0.5]], "relaxed_in": "r²SCAN", "before_relaxation": {"source": "a calculated one from the Alexandria database", "space_group": "P4/mmm", "cell": {"a": 2.835, "c": 20.582}, "sites": [["Pd", "1a", 0, 0, 0], ["Pd", "2g", 0, 0, 0.1999], ["Pd", "2g", 0, 0, 0.3997], ["Ag", "2h", 0.5, 0.5, 0.1], ["Ag", "2h", 0.5, 0.5, 0.2997], ["Au", "1d", 0.5, 0.5, 0.5]]}}, "values": {"formation_energy_eV_per_atom": -0.068, "energy_above_hull_meV_per_atom": 20, "cohesive_energy_eV_per_atom": 3.61, "band_gap_eV": 0.0, "states_at_fermi_level_per_eV_per_atom": 0.39, "unenhanced_sommerfeld_coefficient_mJ_per_K2_per_mol_of_atoms": 0.91, "density_g_per_cm3": 12.03, "volume_Å3_per_atom": 16.02, "magnetic_order": "none", "formation_energy_with_spin_orbit_eV_per_atom": -0.07, "band_gap_with_spin_orbit_eV": 0.0, "states_at_fermi_level_with_spin_orbit_per_eV_per_atom": 0.4, "dimensions_of_bonding": 3, "is_polar": false, "nearest_neighbours_Å": {"Ag–Ag": 2.82, "Au–Au": 2.82, "Pd–Pd": 2.82}, "neighbours": {"Pd1": "4 Pd at 2.82 Å and 8 Ag at 2.83 Å [cuboctahedron]", "Pd2": "4 Pd at 2.82 Å and 8 Ag at 2.83 Å [cuboctahedron]", "Pd3": "4 Pd at 2.82 Å, 4 Ag at 2.83 Å and 4 Au at 2.84 Å [cuboctahedron]", "Ag1": "4 Ag at 2.82 Å and 8 Pd at 2.83 Å [cuboctahedron]", "Ag2": "4 Ag at 2.82 Å and 8 Pd at 2.83 Å [cuboctahedron]", "Au": "4 Au at 2.82 Å and 8 Pd at 2.84 Å [cuboctahedron]"}, "lowest_mixture_of_other_formulas": [{"formula": "PdAg", "space_group": "R-3m", "share_of_atoms": 0.6, "formation_energy_eV_per_atom": -0.076, "structure_is_from": "the Materials Project"}, {"formula": "Pd2AgAu", "space_group": "Imma", "share_of_atoms": 0.4, "formation_energy_eV_per_atom": -0.104, "structure_is_by_analogy": true}], "energy_above_that_mixture_meV_per_atom": 20}, "notes_on_the_results": {"notes": ["No lower state came from starting with parallel spins."]}, "run_times": {"relaxation_and_ground_state": ["The learned potential PET-MAD, first guess at the structure, which DFT may not use (10 atoms): 15 s on 4 vCPUs (AMD EPYC).", "r²SCAN single point, 5 runs (10 atoms): from 12 s (64 k-points, spin-polarised) to 30 s (576 k-points) on 4 vCPUs (AMD EPYC), summing to 91 s.", "r²SCAN relaxation (10 atoms, 242 k-points, 5 steps): 28 s on 4 vCPUs (AMD EPYC).", "r²SCAN relaxation (10 atoms, 576 k-points, 5 steps): 15 s on 16 vCPUs (AMD EPYC).", "r²SCAN single point with band energies (10 atoms, 288 k-points, bands at 155 k-points): 12 s on 16 vCPUs (AMD EPYC).", "r²SCAN single point with density of states (10 atoms, 100 k-points, 800-point k-mesh for the density of states): 23 s on 4 vCPUs (AMD EPYC).", "r²SCAN+SOC single point with density of states (10 atoms, 100 k-points, 800-point k-mesh for the density of states): 25 s on 16 vCPUs (AMD EPYC).", "Together these used 24 vCPU-minutes."]}}